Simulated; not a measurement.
{"formula": "GeSb2Te4", "space_group": "R-3m", "property": "Bader charges", "method": {"name": "r²SCAN+rVV10, with Bader's analysis of the density", "program": "our DFT code", "known_error": "In our tests on over 100 crystals, our DFT code's and VASP's mean charges of an element differed by 0.01 e in the median, and by about 0.3 e at most, in perchlorates, where our DFT code's match a calculation with all the electrons."}, "notes": ["Sites are numbered by element in the order of the structure's list, and are given only where an element's atoms differ by 0.05 e or more.", "A Bader charge is not an oxidation state: in a salt it's usually smaller, and in an alloy it also counts how the atoms share the space.", "Our own script averages the atoms' charges, and gives any maximum of the density on a bond between two like atoms of a non-metal or metalloid to those atoms.", "The values leave out spin–orbit coupling.", "The remaining notes are on the crystal's structure and ground state.", "Without spin–orbit coupling, a narrow gap in r²SCAN+rVV10 of a compound of Sb, Te, Hg or Tl can be too wide as well as too narrow.", "With spin–orbit coupling a gap in r²SCAN+rVV10 is usually too narrow, so it needn't be nearer the real one than the gap without."], "values": {"mean_charges_e": {"Ge": 0.44, "Sb": 0.59, "Te": -0.41}, "charges_of_unlike_sites_e": {"Te1": -0.35, "Te2": -0.47}, "mean_basin_volumes_Å3": {"Ge": 20.2, "Sb": 25.6, "Te": 36.3}}, "structure": {"cell": {"a": 4.26, "c": 41.376}, "sites": [["Ge", "3a", 0, 0, 0], ["Sb", "6c", 0, 0, 0.4224], ["Te", "6c", 0, 0, 0.1302], ["Te", "6c", 0, 0, 0.2928]], "relaxed_in": "r²SCAN+rVV10", "starting_structure": "a calculated one from the Alexandria database"}, "ground_state": {"method": "r²SCAN+rVV10", "program": "our DFT code", "energy_above_hull_meV_per_atom": 8, "magnetic_order": "none"}, "run_times": {"this_property": ["Our DFT code, r²SCAN+rVV10 single point with Bader charges (7 atoms, 196 k-points): 30 s on 4 vCPUs (Intel Xeon)."]}}